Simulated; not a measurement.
{"formula": "SrCuScS3", "space_group": "Cmcm", "property": "lattice thermal conductivity", "of": {"temperature_K": 600}, "method": {"name": "the phonons' Boltzmann equation with three-phonon, four-phonon and isotope scattering, and wave-like tunnelling between branches, on forces from r²SCAN", "program": "The DFT code, phono3py 4.13 and FourPhonon 1.3, with our own scripts for the force constants", "known_error": "In our test of r²SCAN near 300 K on 7 crystals with such strongly damped phonons, it was typically a factor of 1.4 from the measured value, and mostly too low."}, "notes": ["The crystal is taken as perfectly ordered, and any mixing of its elements on one kind of site, as in a solid solution, would usually lower the conductivity, and greatly if their masses differ widely.", "The conductivity is a mean over directions, for the perfect lattice as it is at 0 K, whether or not that survives to this temperature.", "The force constants were fitted to the forces in 118 randomly displaced supercells, with Born charges found by perturbation theory with r²SCAN.", "The strongest bonds set the cubic forces' share, which says little of a loosely held atom.", "The carriers' medians are weighted by the heat that each mode carries, and that of the free path needn't be the product of the other two. These medians follow whichever modes still carry the heat, so more scattering can raise them.", "Branches are counted from the lowest at each wavevector.", "The phonons' mesh has 750 wavevectors, and a listed mode's share of the heat is that of all its equivalent wavevectors together. The modes nearest Γ also stand for the longer waves that the mesh misses, so their shares, and those of the lowest frequencies, depend on the mesh. The four-phonon rates are sampled at random, so the lifetime and share of a mode that is scattered mostly that way can be far off.", "Tunnelling between branches is in the conductivity, and is left out of the shares of the heat and of the medians.", "An element's sites are numbered in the order in which the structure lists them.", "Wavevectors q are in the reciprocal axes of the conventional cell. After ≡ comes the shortest equivalent one.", "The remaining notes are on the crystal's structure and ground state.", "r²SCAN puts Cu's and Ag's filled d levels too high, so such a compound's gap is typically 0.6 to 1.1 eV too narrow, and can close."], "caution": "Some of these results are doubtful; see the notes after them.", "structure": {"cell": {"a": 3.827, "b": 12.907, "c": 9.745}, "sites": [["Sr", "4c", 0, 0.2522, 0.25], ["Cu", "4c", 0, 0.5292, 0.25], ["Sc", "4a", 0, 0, 0], ["S", "4c", 0, 0.9276, 0.25], ["S", "8f", 0, 0.3679, 0.5587]], "relaxed_in": "r²SCAN", "starting_structure": "a calculated one from the Open Quantum Materials Database"}, "values": {"conductivity_W_per_m_K": 1.4, "conductivity_by_axis_W_per_m_K": {"a": 2.1, "b": 1.1, "c": 1.2}, "isotopically_pure_conductivity_W_per_m_K": 1.4, "conductivity_in_100_nm_grains_W_per_m_K": 1.2, "conductivity_by_axis_within_one_100_nm_grain_W_per_m_K": {"a": 1.8, "b": 0.81, "c": 1.1}, "frequency_below_which_heat_is_carried_in_100_nm_grains_cm-1": {"50%": 75, "90%": 196}, "percent_of_heat_by_the_lowest_three_branches_in_100_nm_grains": 50, "lattice_thermal_diffusivity_mm2_per_s": 0.71, "isochoric_heat_capacity_MJ_per_m3_K": 2.02, "heat_carriers": {"median_free_path_nm": 6.7, "median_speed_km_per_s": 2.8, "median_lifetime_ps": 2.8, "percent_of_heat_capacity_that_carries_half_the_heat": 1.2}, "frequency_below_which_heat_is_carried_cm-1": {"50%": 59, "90%": 191}, "percent_of_heat_by_frequency_cm-1": {"0 to 25": 13, "25 to 50": 28, "50 to 75": 17, "75 to 100": 11, "100 to 125": 6, "125 to 150": 5, "150 to 175": 7, "175 to 200": 5, "200 to 225": 2, "225 to 250": 2, "over 250": 4}, "percent_of_heat_by_branch": {"1": 15, "2": 19, "3": 25, "4": 3, "5": 3, "6": 3, "7 to 36": 32}, "modes_that_carry_the_most_heat": [{"branch": 3, "at": "q = (0, 1/5, 0)", "equivalent_wavevectors": 2, "frequency_cm-1": 27, "speed_km_per_s": 5.1, "lifetime_ps": 31, "percent_of_heat": 4.7}, {"branch": 3, "at": "q = (1/15, 0, 0)", "equivalent_wavevectors": 2, "frequency_cm-1": 35, "speed_km_per_s": 5.9, "lifetime_ps": 17, "percent_of_heat": 4.1}, {"branch": 2, "at": "q = (1/15, 1/5, 0)", "equivalent_wavevectors": 4, "frequency_cm-1": 25, "speed_km_per_s": 3.1, "lifetime_ps": 30, "percent_of_heat": 3.3}, {"branch": 3, "at": "q = (1/15, 1/5, 1/5)", "equivalent_wavevectors": 8, "frequency_cm-1": 52, "speed_km_per_s": 4.4, "lifetime_ps": 4.3, "percent_of_heat": 1.9}, {"branch": 2, "at": "q = (0, 0, 1/5)", "equivalent_wavevectors": 2, "frequency_cm-1": 22, "speed_km_per_s": 3.1, "lifetime_ps": 22, "percent_of_heat": 1.8}, {"branch": 1, "at": "q = (0, 1/5, 1/5)", "equivalent_wavevectors": 4, "frequency_cm-1": 24, "speed_km_per_s": 3.2, "lifetime_ps": 12, "percent_of_heat": 1.7}, {"branch": 3, "at": "q = (1/15, 0, 1/5)", "equivalent_wavevectors": 4, "frequency_cm-1": 47, "speed_km_per_s": 4.5, "lifetime_ps": 6.1, "percent_of_heat": 1.6}, {"branch": 1, "at": "q = (1/15, 0, 0)", "equivalent_wavevectors": 2, "frequency_cm-1": 19, "speed_km_per_s": 3.1, "lifetime_ps": 22, "percent_of_heat": 1.5}], "heat_capacity_weighted_anharmonic_linewidth_percent_of_frequency": 5.8, "cubic_forces_at_classical_thermal_displacements_percent_of_harmonic": 29, "four_phonon_percent_of_heat_carrying_phonons_scattering": 18, "tunnelling_percent_of_conductivity": 18}, "ground_state": {"method": "r²SCAN", "program": "dft", "energy_above_hull_meV_per_atom": 0, "magnetic_order": "none"}, "notes_on_the_results": {"notes": ["The conductivity would be 21% higher without four-phonon scattering, and unchanged in the relaxation-time approximation.", "Our own correction for the longest sound waves, which phono3py's mesh samples poorly, gives 10% of the conductivity.", "The grains' walls are taken to scatter every phonon. The conductivity in grains includes 0.26 W/(m K) of tunnelling, which was calculated again with the walls' scattering added to the modes' widths. The values by axis within one grain include tunnelling.", "Tunnelling isn't calculated again for the mean values without four-phonon scattering and with one isotope of each element, but is held at 0.26 W/(m K).", "By the fitted force constants, the lowest optical mode at Γ is 69 cm⁻¹, moving the atoms mostly along c, with 54% of its kinetic energy on Sr, 18% on S (12% on S2), 14% on Cu and 14% on Sc; and the lowest mode of the waves that double the cell, at the zone-boundary point q = (1, 0, 0) ≡ (0, 1, 0), is 25 cm⁻¹, moving the atoms mostly along c, with 33% of its kinetic energy on Sr, 31% on S (22% on S2), 19% on Sc and 17% on Cu. Under 40 cm⁻¹ the fit can be off by tens of cm⁻¹, and can hide a weak instability. A mode can be low because its atoms are heavy, so these shares needn't show which atom is held most loosely.", "At 600 K its phonons are strongly damped. Heat then also shifts their frequencies, which is left out, and can change the value by a third or more.", "A separate calculation of its harmonic spectrum, by frozen waves, found no imaginary mode at its own wavevectors.", "The remaining notes are on the crystal's structure and ground state.", "The crystal's relaxation began in space group Pnma with 24 atoms in the primitive cell, and ended within 0.03 Å of the higher symmetry of space group Cmcm."]}, "run_times": {"this_property": ["Drawing of randomly displaced supercells: 2 s on 4 vCPUs (AMD EPYC).", "r²SCAN single point, 104 runs: from 7 s (36 atoms, 12 k-points) to 83 s (60 atoms, 24 k-points) on 16 vCPUs, summing to 35 min.", "r²SCAN single point, 18 runs (36 atoms): from 21 s (2×2×2 k-mesh) to 30 s (10 k-points) on 4 vCPUs (Intel Xeon), summing to 7.6 min.", "r²SCAN DFPT permittivity and Born charges with their ground state (12 atoms, 96 k-points, further k-points of its own for the field's response): 49 s on 16 vCPUs (Intel Xeon).", "phono3py and FourPhonon, phonon Boltzmann transport with three-phonon scattering and randomly sampled four-phonon processes, after a fit of force constants to given forces (12 atoms, 750 three-phonon q-points): 3.5 min on 16 vCPUs (AMD EPYC).", "Together these used 11 vCPU-hours."]}}